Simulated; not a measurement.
{"formula": "Li2BaCd2Ge2", "space_group": "R-3m", "property": "band gap", "method": {"name": "HSE06, without phonons or spin–orbit coupling", "program": "dft", "known_error": "In our tests HSE06 closed several narrow gaps, of up to 0.3 eV, and an optical one of 0.75 eV. A zero can also be false where the real crystal has a lower symmetry."}, "structure": {"cell": {"a": 4.6, "c": 26.249}, "sites": [["Li", "6c", 0, 0, 0.1429], ["Ba", "3a", 0, 0, 0], ["Cd", "6c", 0, 0, 0.4378], ["Ge", "6c", 0, 0, 0.2474]], "relaxed_in": "r²SCAN", "starting_structure": "a calculated one from the Open Quantum Materials Database"}, "values": {"band_gap_eV": 0.0}, "ground_state": {"method": "r²SCAN", "program": "dft", "energy_above_hull_meV_per_atom": 0, "band_gap_eV": 0.0, "magnetic_order": "none"}, "run_times": {"this_property": ["HSE06 single point with band energies (7 atoms, 100 k-points, bands at 3 k-points): 48 s on 16 vCPUs (AMD EPYC)."]}}